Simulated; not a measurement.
{"material": "amorphous GaYO₃ on Si", "family": "amorphous insulators on silicon, germanium and other cubic channels", "design": {"channel": "Si", "host": "Ga", "guest": "Y", "share": 0.5, "nitrogen": 0}, "what": "one cell of amorphous GaYO₃", "formula": "Ga22Y22O66", "method": "Quenched from the melt with the learned potential PET-MAD, which also gave the vibrations, and relaxed with its cell in r²SCAN (our DFT code). The gap with vibrations is from one snapshot, so its difference from the gap at rest is noisy. A gap is at Γ. It passes over one filled level for every 20 anions, and up to as many empty ones that are spread over fewer than ten atoms. The optical permittivity is from r²SCAN in VASP.", "check_against_measurements": {"summary": "This method failed its check, against internal photoemission from one group on 12 channels and photoemission from seven groups on silicon. Between channels, a change in the insulator's conduction edge over the channel's valence edge was 0.68 eV off (root mean square), where 0.5 was allowed and predicting no change gives 0.70. A change of insulator was 0.69 eV off for electrons, against 0.64, and 0.87 for holes, against 0.92. Without silica, both were about twice as far off as predicting no change. Against internal photoemission, the conduction edges of insulators other than silica lay 0.5 eV too low on silicon, on average, and 0.5 eV too high on germanium. Barriers for holes were 0.7 eV too high on average, and Al₂O₃'s and HfO₂'s on silicon 0.9 to 2.3 eV too high. Nine of the alloy channels weren't compared, SiGe among them. The channel's gap, which the barrier for electrons subtracts, is unchecked, as are the density, the permittivity and the bonds.", "properties": {}}, "caveats": ["By our own rule, a cell is partly crystallised if its cations' strongest Bragg peak is over half a perfect crystal's. Glassy ones have 0.15 to 0.4 of it, and some lie between.", "The hybrid's gaps of these glasses can miss those of real films by about 2 eV either way. Silica's is 9.9 eV against a measured 8.9 (Afanas'ev and Stesmans, 2000)."], "quench_ps": 13.8, "partly_crystallised": false, "density_g_cm3": 4.975, "optical_permittivity_zz": 3.567, "gap_ev": {"r2scan": 3.654, "hse06": 4.711, "dielectric_dependent_pbe0": 5.733, "dielectric_dependent_pbe0_with_vibrations": 5.465}, "cations": {"Ga": {"anions_around": 4.273, "median_bond_angstrom": 1.873}, "Y": {"anions_around": 6.545, "median_bond_angstrom": 2.322}}, "largest_force_left_ev_angstrom": 0.034, "structure_from_learned_potential": {"lattice_angstrom": [[11.514, 0.0, 0.0], [0.0, 11.514, 0.0], [0.0, 0.0, 11.514]], "sites_fractional": [["O", 0.9454, 0.7979, 0.1502], ["O", 0.1826, 0.5038, 0.1762], ["O", 0.0932, 0.8661, 0.9503], ["Y", 0.2536, 0.9535, 0.0345], ["O", 0.0183, 0.0514, 0.7011], ["Ga", 0.7337, 0.8803, 0.95], ["O", 0.001, 0.4981, 0.7836], ["O", 0.5571, 0.4389, 0.8701], ["O", 0.4646, 0.7273, 0.7082], ["Y", 0.2205, 0.987, 0.6642], ["O", 0.9927, 0.7422, 0.6856], ["Ga", 0.702, 0.8247, 0.418], ["O", 0.7286, 0.8854, 0.112], ["O", 0.3379, 0.9442, 0.4992], ["Ga", 0.794, 0.7345, 0.1398], ["O", 0.3046, 0.3971, 0.0119], ["Ga", 0.5379, 0.1238, 0.0613], ["Y", 0.8751, 0.5923, 0.4276], ["Ga", 0.271, 0.2402, 0.3876], ["Ga", 0.0773, 0.0688, 0.2415], ["Ga", 0.0004, 0.8003, 0.3039], ["O", 0.1155, 0.9084, 0.2695], ["O", 0.8344, 0.9343, 0.8327], ["Ga", 0.2874, 0.7851, 0.2557], ["O", 0.5604, 0.0981, 0.2182], ["O", 0.5679, 0.3481, 0.5974], ["O", 0.252, 0.5945, 0.5657], ["O", 0.7001, 0.9734, 0.3634], ["O", 0.084, 0.0831, 0.0783], ["O", 0.203, 0.0631, 0.8565], ["O", 0.2227, 0.7641, 0.4021], ["Ga", 0.713, 0.1005, 0.4636], ["O", 0.1361, 0.3234, 0.7855], ["O", 0.531, 0.5967, 0.1004], ["O", 0.6819, 0.1909, 0.7843], ["O", 0.7232, 0.8256, 0.5835], ["Y", 0.9253, 0.8966, 0.5938], ["Y", 0.3444, 0.5905, 0.08], ["Y", 0.976, 0.5015, 0.1559], ["O", 0.8029, 0.5718, 0.1264], ["Y", 0.6643, 0.0108, 0.714], ["O", 0.1932, 0.1022, 0.3513], ["O", 0.5845, 0.4479, 0.3371], ["O", 0.5816, 0.0694, 0.5449], ["O", 0.6047, 0.8924, 0.8582], ["Y", 0.7022, 0.3858, 0.7312], ["O", 0.3918, 0.2602, 0.8142], ["Ga", 0.7577, 0.2129, 0.9281], ["Y", 0.1889, 0.5581, 0.3776], ["O", 0.9227, 0.188, 0.9168], ["O", 0.7233, 0.2168, 0.3596], ["O", 0.4555, 0.0246, 0.7265], ["O", 0.8937, 0.3077, 0.7034], ["Y", 0.4522, 0.1942, 0.6243], ["Ga", 0.2214, 0.3505, 0.1528], ["O", 0.0961, 0.9304, 0.5283], ["Y", 0.0055, 0.0168, 0.8865], ["Ga", 0.9464, 0.3511, 0.8522], ["Ga", 0.9918, 0.2266, 0.0704], ["O", 0.3506, 0.8472, 0.9072], ["O", 0.7883, 0.3746, 0.9156], ["O", 0.2333, 0.7879, 0.6865], ["Y", 0.3806, 0.7408, 0.5321], ["Y", 0.6755, 0.543, 0.9804], ["O", 0.2007, 0.3717, 0.4444], ["Y", 0.5522, 0.632, 0.2927], ["O", 0.4216, 0.0469, 0.9941], ["O", 0.0364, 0.5608, 0.5275], ["O", 0.5326, 0.8089, 0.3999], ["Y", 0.7616, 0.0597, 0.1974], ["Ga", 0.2439, 0.2061, 0.7936], ["O", 0.7379, 0.5799, 0.7895], ["O", 0.7762, 0.7234, 0.9659], ["Ga", 0.1236, 0.6788, 0.6156], ["O", 0.5245, 0.6065, 0.505], ["O", 0.0308, 0.6162, 0.9887], ["O", 0.3345, 0.2966, 0.2452], ["Ga", 0.4586, 0.9556, 0.8666], ["Ga", 0.071, 0.7537, 0.0563], ["Y", 0.4783, 0.9928, 0.3679], ["Ga", 0.4474, 0.3455, 0.9355], ["Ga", 0.5981, 0.463, 0.4942], ["Ga", 0.9341, 0.1686, 0.6323], ["O", 0.9089, 0.4454, 0.3241], ["O", 0.8499, 0.2306, 0.1421], ["O", 0.5224, 0.2831, 0.0663], ["Y", 0.1548, 0.4811, 0.8997], ["Ga", 0.2006, 0.9415, 0.4109], ["O", 0.0819, 0.2788, 0.2035], ["O", 0.9942, 0.2458, 0.5081], ["Y", 0.9101, 0.6582, 0.8343], ["O", 0.2922, 0.6083, 0.891], ["O", 0.93, 0.0691, 0.2957], ["O", 0.0265, 0.3733, 0.0007], ["O", 0.3536, 0.9253, 0.2274], ["Ga", 0.335, 0.7296, 0.8007], ["Y", 0.9118, 0.2623, 0.3352], ["O", 0.7381, 0.522, 0.5553], ["O", 0.4228, 0.1943, 0.4248], ["O", 0.6892, 0.0952, 0.0103], ["Y", 0.5257, 0.2809, 0.2738], ["O", 0.361, 0.639, 0.2747], ["O", 0.8159, 0.0683, 0.5836], ["Y", 0.0839, 0.385, 0.6005], ["Y", 0.6356, 0.6719, 0.6574], ["O", 0.2599, 0.1727, 0.6329], ["O", 0.0298, 0.6412, 0.2962], ["O", 0.9005, 0.8014, 0.4277], ["O", 0.7335, 0.7082, 0.3055], ["O", 0.2254, 0.7531, 0.1092]]}, "structure_after_r2scan": {"lattice_angstrom": [[11.377, -0.031, 0.161], [-0.031, 11.659, 0.042], [0.161, 0.042, 11.44]], "sites_fractional": [["O", 0.9478, 0.7944, 0.1495], ["O", 0.1847, 0.501, 0.1804], ["O", 0.0915, 0.8676, 0.9503], ["Y", 0.2461, 0.9559, 0.0405], ["O", 0.0196, 0.0525, 0.7013], ["Ga", 0.7325, 0.8784, 0.9477], ["O", 0.0043, 0.4972, 0.7817], ["O", 0.557, 0.4397, 0.8673], ["O", 0.4629, 0.732, 0.7071], ["Y", 0.2205, 0.9865, 0.6634], ["O", 0.9887, 0.7399, 0.6827], ["Ga", 0.7043, 0.8242, 0.4166], ["O", 0.7344, 0.8868, 0.1101], ["O", 0.338, 0.9429, 0.5002], ["Ga", 0.7951, 0.7342, 0.1368], ["O", 0.3053, 0.3984, 0.0117], ["Ga", 0.5369, 0.1239, 0.0622], ["Y", 0.8761, 0.594, 0.4283], ["Ga", 0.2711, 0.2393, 0.3898], ["Ga", 0.0749, 0.0727, 0.2463], ["Ga", 0.0031, 0.7996, 0.3024], ["O", 0.1139, 0.9134, 0.2668], ["O", 0.8334, 0.9348, 0.8267], ["Ga", 0.2906, 0.7833, 0.2563], ["O", 0.5617, 0.0987, 0.2187], ["O", 0.5673, 0.349, 0.5996], ["O", 0.2529, 0.5951, 0.5652], ["O", 0.701, 0.9722, 0.362], ["O", 0.0791, 0.0833, 0.0802], ["O", 0.2006, 0.063, 0.8581], ["O", 0.2183, 0.7658, 0.4026], ["Ga", 0.7162, 0.0969, 0.4622], ["O", 0.134, 0.3215, 0.7851], ["O", 0.532, 0.5952, 0.101], ["O", 0.6817, 0.1918, 0.7815], ["O", 0.7207, 0.8236, 0.5832], ["Y", 0.9238, 0.896, 0.5963], ["Y", 0.3441, 0.5898, 0.0804], ["Y", 0.9775, 0.5029, 0.1554], ["O", 0.8045, 0.5721, 0.123], ["Y", 0.6622, 0.0123, 0.7153], ["O", 0.1942, 0.1024, 0.3519], ["O", 0.5808, 0.4481, 0.3378], ["O", 0.5815, 0.067, 0.5453], ["O", 0.6011, 0.8952, 0.8621], ["Y", 0.7036, 0.3875, 0.7295], ["O", 0.3891, 0.2609, 0.8141], ["Ga", 0.7569, 0.2132, 0.9241], ["Y", 0.1893, 0.558, 0.3776], ["O", 0.9245, 0.1888, 0.9165], ["O", 0.7185, 0.2173, 0.3627], ["O", 0.4544, 0.0271, 0.7298], ["O", 0.8979, 0.3065, 0.7011], ["Y", 0.4547, 0.1943, 0.6243], ["Ga", 0.2232, 0.3498, 0.155], ["O", 0.0957, 0.932, 0.5282], ["Y", 0.0031, 0.0169, 0.8871], ["Ga", 0.9513, 0.3484, 0.8505], ["Ga", 0.992, 0.2279, 0.07], ["O", 0.3435, 0.8513, 0.9085], ["O", 0.789, 0.3727, 0.9134], ["O", 0.2296, 0.7872, 0.687], ["Y", 0.3808, 0.7418, 0.5315], ["Y", 0.6762, 0.5388, 0.9808], ["O", 0.2038, 0.373, 0.4443], ["Y", 0.5542, 0.6303, 0.2929], ["O", 0.4172, 0.0484, 0.0001], ["O", 0.0362, 0.5594, 0.5268], ["O", 0.533, 0.8075, 0.3976], ["Y", 0.7624, 0.06, 0.1949], ["Ga", 0.2409, 0.204, 0.7932], ["O", 0.7394, 0.5785, 0.7897], ["O", 0.7745, 0.7235, 0.9641], ["Ga", 0.1229, 0.6776, 0.6146], ["O", 0.5254, 0.6074, 0.5063], ["O", 0.0368, 0.6146, 0.9865], ["O", 0.3367, 0.294, 0.2442], ["Ga", 0.4541, 0.9589, 0.871], ["Ga", 0.0745, 0.7511, 0.0526], ["Y", 0.4812, 0.9921, 0.3699], ["Ga", 0.448, 0.3431, 0.9342], ["Ga", 0.5953, 0.4637, 0.4954], ["Ga", 0.9363, 0.1669, 0.6299], ["O", 0.9082, 0.4473, 0.3252], ["O", 0.8475, 0.2321, 0.1443], ["O", 0.5259, 0.2818, 0.0631], ["Y", 0.1598, 0.4794, 0.8954], ["Ga", 0.2027, 0.9418, 0.4074], ["O", 0.0819, 0.2765, 0.2035], ["O", 0.9956, 0.2463, 0.504], ["Y", 0.912, 0.6538, 0.8343], ["O", 0.2946, 0.6107, 0.8928], ["O", 0.9251, 0.0741, 0.3013], ["O", 0.0274, 0.3745, 0.0011], ["O", 0.3537, 0.9246, 0.234], ["Ga", 0.3309, 0.735, 0.8029], ["Y", 0.9072, 0.2657, 0.3356], ["O", 0.737, 0.5209, 0.556], ["O", 0.4242, 0.1943, 0.4258], ["O", 0.6904, 0.095, 0.0086], ["Y", 0.5295, 0.2802, 0.2754], ["O", 0.3611, 0.6388, 0.2764], ["O", 0.8177, 0.0671, 0.5824], ["Y", 0.0806, 0.3855, 0.5997], ["Y", 0.6344, 0.6706, 0.6597], ["O", 0.2605, 0.1708, 0.6326], ["O", 0.0309, 0.6419, 0.2954], ["O", 0.8998, 0.8024, 0.4281], ["O", 0.7361, 0.7077, 0.3041], ["O", 0.2266, 0.7527, 0.1111]]}, "run_times": ["r²SCAN and HSE06 on the channel's crystal in our DFT code (8 atoms): 26 s on 16 vCPUs (Intel Xeon).", "melt, quench and vibrations of the glass with PET-MAD, 6 runs (110 atoms): 2,255 to 2,352 s each on 4 vCPUs (AMD EPYC).", "r²SCAN relaxation of the glass in our DFT code, 6 runs (110 atoms): 158 to 882 s each on 16 vCPUs (AMD EPYC, Intel Xeon).", "levels of the glass in our DFT code, once with HSE06 and twice with dielectric-dependent PBE0, 6 runs (110 atoms): 280 to 1,529 s each on 16 vCPUs (AMD EPYC, Intel Xeon).", "melt and quench of the insulator on the channel with PET-MAD, 10 runs (224 atoms): 629 to 1,837 s each on 16 vCPUs (AMD EPYC, Intel Xeon).", "r²SCAN relaxation of the stack in our DFT code, 10 runs (224 atoms): 100 to 300 s each on 16 vCPUs (AMD EPYC, Intel Xeon)."]}